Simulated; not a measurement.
{"formula": "KFe(CO)3(CN)3", "space_group": "R-3", "property": "spin–orbit splittings at the band edges", "method": {"name": "r²SCAN with spin–orbit coupling", "program": "dft", "known_error": "In our tests on 11 semiconductors with no atom heavier than tellurium, r²SCAN's split-off energies were typically 5% under the measured ones (in Carrier and Wei, arXiv:cond-mat/0403409), while its gaps are usually too narrow, and its spin splittings have had only one test against measurement (Sakano et al., arXiv:1205.3005)."}, "notes": ["The bands, and so the gap, were made self-consistent with spin–orbit coupling, with no atom moved.", "The crystal has an inversion, which with time reversal keeps every level twofold, so no band's spins are split.", "Coordinates of k are in the reciprocal axes of the conventional cell.", "The remaining notes are on the crystal's structure and ground state.", "The gap in r²SCAN+rVV10 is typically 20 to 30% too narrow, by our tests."], "structure": {"cell": {"a": 6.718, "c": 36.778}, "sites": [["K", "6c", 0, 0, 0.1674], ["Fe", "6c", 0, 0, 0.4011], ["C", "18f", 0.0044, 0.2278, 0.5671], ["C", "18f", 0.0118, 0.2384, 0.3768], ["O", "18f", 0.0229, 0.3957, 0.3633], ["N", "18f", 0.0043, 0.3647, 0.5479]], "relaxed_in": "r²SCAN+rVV10", "starting_structure": "a measured one from the Crystallography Open Database"}, "values": {"r²SCAN_gap_without_the_coupling_eV": 4.73, "r²SCAN_gap_with_the_coupling_eV": 4.72, "valence_top_at": "near k = (0.07, 0.36, 0.79)", "conduction_bottom_at": "zone-boundary point k = (0, 0.5, 1)", "valence_spin_splitting_meV": 0, "valence_spin_splitting_coefficient_α_eV_Å": 0, "conduction_spin_splitting_meV": 0, "conduction_spin_splitting_coefficient_α_eV_Å": 0}, "ground_state": {"method": "r²SCAN+rVV10", "program": "dft", "energy_above_hull_meV_per_atom": 385, "magnetic_order": "none"}, "notes_on_the_results": {"notes": ["Without the coupling, neither edge is a threefold level that lies clear of the other bands, so no split-off energy is given.", "The remaining notes are on the crystal's structure and ground state.", "Its volume ends 7% smaller than in the measured structure from which it began. The calculation leaves out thermal and zero-point expansion."]}, "run_times": {"this_property": ["r²SCAN single point (28 atoms, 25 k-points): 9 s on 4 vCPUs (Intel Xeon).", "r²SCAN single point (28 atoms, 98 k-points): 6 s on 16 vCPUs (AMD EPYC).", "r²SCAN single point with band energies (28 atoms, 25 k-points, bands at 34 k-points): 19 s on 16 vCPUs (Intel Xeon).", "r²SCAN single point with band energies (28 atoms, 25 k-points, bands at 7 k-points): 11 s on 4 vCPUs (Intel Xeon).", "r²SCAN+SOC single point with band energies (28 atoms, 25 k-points, with a search for the band edges over many further k-points): 14 s on 16 vCPUs (AMD EPYC).", "Together these used 12 vCPU-minutes."]}}